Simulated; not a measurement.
{"formula": "Rh2Ge3S3", "space_group": "R-3", "property": "band gap", "method": {"name": "HSE06, without phonons or spin–orbit coupling, but for the values that name the coupling", "program": "dft", "known_error": "In our tests on 13 compounds of Ru, Rh or Os without moments, to which it gave under 2.3 eV, HSE06's gap was always wider than the measured one, by 0.35 eV on average."}, "notes": ["HSE06's band edges were sought on its k-mesh, at points where the ground state's bands lie at or near their edges, and where its own levels pointed to a narrower gap. So a place that symmetry doesn't fix is usually taken from those bands, and is only rough.", "Coordinates of k are in the reciprocal axes of the conventional cell."], "structure": {"cell": {"a": 11.743, "c": 14.449}, "sites": [["Rh", "6c", 0, 0, 0.2489], ["Rh", "18f", 0.0007, 0.4988, 0.7527], ["Ge", "18f", 0.0173, 0.1801, 0.3392], ["Ge", "18f", 0.0564, 0.599, 0.6018], ["S", "18f", 0.0259, 0.1883, 0.8339], ["S", "18f", 0.0501, 0.5959, 0.0953]], "relaxed_in": "r²SCAN", "starting_structure": "a calculated one from the Materials Project"}, "values": {"band_gap_eV": 1.12, "gap_type": "indirect", "valence_top_at": "Γ", "conduction_bottom_at": "near k = (0.37, −0.12, 0.5)", "least_direct_gap_eV": 1.37, "least_direct_gap_at": "Γ", "band_gap_with_spin_orbit_eV": 1.12}, "ground_state": {"method": "r²SCAN", "program": "dft", "energy_above_hull_meV_per_atom": 0, "band_gap_eV": 0.76, "magnetic_order": "none"}, "notes_on_the_results": {"notes": ["At their nearest, the two edges' k-points lie 0.30 Å⁻¹ apart.", "Spin–orbit coupling doesn't change the gap in r²SCAN on this structure, and so is taken not to change HSE06's."]}, "run_times": {"this_property": ["HSE06 single point with band energies (32 atoms, 32 k-points, bands at 1 k-point): 93 s on 32 vCPUs (AMD EPYC).", "HSE06 single point (32 atoms, 32 k-points): 2.1 min on 32 vCPUs (AMD EPYC).", "r²SCAN+SOC single point with band energies (32 atoms, 32 k-points, with a search for the band edges over many further k-points): 44 s on 16 vCPUs (AMD EPYC).", "Together these used 2.1 vCPU-hours.", "Of these, the runs added for a study of the band edges with spin–orbit coupling (methods run: r²SCAN+SOC) used 12 vCPU-minutes.", "A calculation may also rest on runs that weren't added for it."]}}